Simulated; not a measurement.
{"formula": "BaSm2Ti3O10", "space_group": "Cmcm", "property": "refractive index and optical absorption", "method": {"name": "r²SCAN by independent particles, moved to HSE06's gap, without excitons, local fields, phonons or spin–orbit coupling", "program": "our DFT code"}, "notes": ["The 4f electrons of Sm are held in the core, so every transition from or to them is missing, and the real crystal can absorb light below these onsets.", "The onsets share the error of HSE06's gap. In our tests on 25 oxides of early transition metals to which it gave 2 to 4 eV, HSE06 missed the measured gap, mostly an edge of absorption, by 0.4 eV on average, and was usually too wide.", "The remaining notes are on the crystal's structure and ground state.", "Sm is calculated as trivalent, with its 4f electrons held in the core, so their moment and levels are left out. Its PAW file is pslibrary's, regenerated with an added f projector that was set by agreement with VASP.", "Sm's empty 4f level may really lie below the conduction band, and narrow the gap.", "The gap in r²SCAN is usually too narrow, unless a real 4f level lies inside it."], "structure": {"cell": {"a": 3.88, "b": 28.057, "c": 7.603}, "sites": [["Ba", "4c", 0, 0.2565, 0.25], ["Sm", "4c", 0, 0.4273, 0.25], ["Sm", "4c", 0, 0.5805, 0.25], ["Ti", "4a", 0, 0, 0], ["Ti", "8f", 0, 0.1454, 0.5053], ["O", "4b", 0, 0.5, 0], ["O", "4c", 0, 0.1472, 0.25], ["O", "4c", 0, 0.8787, 0.25], ["O", "4c", 0, 0.9812, 0.25], ["O", "8f", 0, 0.0664, 0.0599], ["O", "8f", 0, 0.2068, 0.5481], ["O", "8f", 0, 0.3705, 0.008]], "relaxed_in": "r²SCAN", "starting_structure": "a calculated one from the Materials Project"}, "values": {"refractive_index_at_long_wavelengths": 2.14, "electronic_permittivity": 4.59, "refractive_index_at_589_nm": 2.2, "refractive_index_at_589_nm_by_polarisation": {"along a": 2.18, "along b": 2.22, "along c": 2.2}, "birefringence_at_long_wavelengths": 0.041, "birefringence_at_589_nm": 0.041, "abbe_number": 26, "onset_of_direct_absorption_at_1_per_μm_eV": 4.24, "onset_above_band_gap_eV": 0.7, "onset_of_direct_absorption_at_10_per_μm_eV": 4.92, "direct_absorption_at_589_nm_per_μm": 0, "efficiency_of_an_ideal_solar_cell_0.5_μm_thick_by_direct_absorption_percent": 0.1}, "ground_state": {"method": "r²SCAN", "program": "our DFT code", "energy_above_hull_meV_per_atom": 18, "magnetic_order_without_4f_moments": "none"}, "notes_on_the_results": {"notes": ["Every transition is moved up by 1.10 eV, which makes the least direct gap 3.62 eV, as in HSE06. The band gap in HSE06 is 3.54 eV, and without phonons nothing is absorbed between the two.", "The transition across r²SCAN's least direct gap, at Γ, is weak: its Kane energy 2|p|²/m is 0.02 eV, as a mean over polarisations (0.05 along a, 0.00 along b and 0.00 along c). The first transition at that point whose mean Kane energy is 1 eV or more lies 0.92 eV higher.", "Direct absorption that is under 1 per μm, but can still matter in a thick piece, begins at the least direct gap of 3.62 eV.", "Some polarisation reaches 1 per μm at 4.19 eV, and at 4.89 eV all of them do, a spread of 0.70 eV. By axis, it is first reached at 4.21 eV along a, 4.89 eV along b and 4.19 eV along c.", "Up to 11 eV, the mean ε₂, smoothed, has peaks of 5.7 at 6.3 eV and 5.6 at 8.9 eV."], "on_the_method": {"known_error": "We have no test with 4f electrons held in the core, and in our tests on 54 other crystals with direct gaps over 1.2 eV, it missed the refractive index measured below the gap by 3% on average."}}, "run_times": {"this_property": ["Our DFT code, HSE06 single point with band energies (32 atoms, 36 k-points, bands at 3 k-points): 7.8 min on 16 vCPUs (Intel Xeon).", "Our DFT code, r²SCAN single point with independent-particle optics, 2 runs (32 atoms, 60 k-points): 79 s (1 k-point for the optics, 109 empty bands) and 18 min (151 empty bands) on 4 vCPUs (AMD EPYC).", "Together these used 3.4 vCPU-hours."]}}